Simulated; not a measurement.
{"formula": "SrBi2O4", "space_group": "C2/m", "property": "electronic permittivity and Born charges", "method": {"name": "HSE06 perturbation theory, with the ions held, on the structure from r²SCAN+rVV10", "program": "dft", "known_error": "In our tests of HSE06 on 19 crystals without moments, the electronic permittivity was typically 2% from the measured one, and at worst 35% too low."}, "notes": ["The indices and the reflectance, at normal incidence, hold well below the gap and above the vibrations, and the polarisability is by Clausius and Mossotti's relation. A single permittivity is a mean over directions, and the single index and the reflectance follow from the mean electronic permittivity. The principal indices are listed lowest first, and the birefringence is their spread.", "Tensors have x along a and y in the plane of a and b, and a Born tensor is that of the atom at its site's listed position, with a row for each direction of the field. An element's sites are numbered in the structure's order.", "The structure's stability wasn't tested in HSE06.", "The values leave out spin–orbit coupling.", "The remaining notes are on the crystal's structure and ground state.", "Without spin–orbit coupling, a wide gap in r²SCAN+rVV10 of an oxide of Bi is typically within about 10% of the measured edge of absorption.", "With spin–orbit coupling a gap in r²SCAN+rVV10 is usually too narrow, so it needn't be nearer the real one than the gap without."], "structure": {"cell": {"a": 19.22, "b": 4.328, "c": 5.991, "beta": 93.55}, "sites": [["Sr", "4i", 0.2349, 0, 0.2605], ["Bi", "4i", 0.101, 0, 0.812], ["Bi", "4i", 0.4248, 0, 0.7258], ["O", "4i", 0.0914, 0, 0.1713], ["O", "4i", 0.2056, 0, 0.8501], ["O", "4i", 0.3268, 0, 0.5764], ["O", "4i", 0.4057, 0, 0.074]], "relaxed_in": "r²SCAN+rVV10", "starting_structure": "a calculated one from the Materials Project"}, "values": {"electronic_permittivity": 4.43, "refractive_index": 2.11, "principal_refractive_indices": [2.012, 2.08, 2.22], "birefringence": 0.208, "reflectance_below_the_gap": 0.127, "electronic_polarisability_Å3_per_formula_unit": 15.8, "electronic_permittivity_tensor": [[4.05, 0, 0.05], [0, 4.93, 0], [0.05, 0, 4.32]], "born_charges_e": [{"site": "Sr", "mean": 2.62, "tensor": [[2.9, 0, 0.25], [0, 2.51, 0], [0.13, 0, 2.44]]}, {"site": "Bi1", "mean": 3.45, "tensor": [[2.67, 0, -0.27], [0, 4.8, 0], [-0.44, 0, 2.89]]}, {"site": "Bi2", "mean": 3.5, "tensor": [[2.49, 0, 0.43], [0, 4.68, 0], [0.55, 0, 3.33]]}, {"site": "O1", "mean": -2.65, "tensor": [[-1.28, 0, 0.38], [0, -4.29, 0], [0.17, 0, -2.39]]}, {"site": "O2", "mean": -2.01, "tensor": [[-2.85, 0, -0.4], [0, -1.61, 0], [0.21, 0, -1.57]]}, {"site": "O3", "mean": -2.22, "tensor": [[-2.78, 0, -0.48], [0, -1.76, 0], [-0.91, 0, -2.11]]}, {"site": "O4", "mean": -2.69, "tensor": [[-1.15, 0, 0.09], [0, -4.33, 0], [0.3, 0, -2.59]]}]}, "ground_state": {"method": "r²SCAN+rVV10", "program": "dft", "energy_above_hull_meV_per_atom": 0, "magnetic_order": "none"}, "notes_on_the_results": {"notes": ["The field's k-mesh was a little too coarse. So the response is corrected by two thirds of the change that r²SCAN shows from that mesh to a converged one, since HSE06's electronic permittivity changed by about that share in our tests. Uncorrected, its mean is 4.36.", "Light that passes straight through the layers has indices of 2.076 and 2.220, which differ by 0.143."]}, "run_times": {"this_property": ["HSE06 single point (14 atoms, 15 k-points): 27 s on 16 vCPUs (AMD EPYC).", "HSE06 DFPT permittivity and Born charges with their ground state (14 atoms, 15 k-points): 5.5 min on 16 vCPUs (AMD EPYC).", "r²SCAN DFPT permittivity and Born charges with their ground state, 2 runs (14 atoms): 22 s (15 k-points) and 1.7 min (36 k-points, 240-point k-mesh for the field's response in a reduced basis) on 16 vCPUs (AMD EPYC).", "Together these used 2.1 vCPU-hours."]}}